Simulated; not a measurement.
{"formula": "ZnGeF6", "space_group": "Fm-3m", "property": "Bader charges", "method": {"name": "r²SCAN, with Bader's analysis of the density", "program": "our DFT code", "known_error": "In our tests on over 100 crystals, our DFT code's and VASP's mean charges of an element differed by 0.01 e in the median, and by about 0.3 e at most, in perchlorates, where our DFT code's match a calculation with all the electrons."}, "notes": ["A Bader charge is not an oxidation state: in a salt it's usually smaller, and in an alloy it also counts how the atoms share the space.", "Our own script averages the atoms' charges, and gives any maximum of the density on a bond between two like atoms of a non-metal or metalloid to those atoms.", "The remaining notes are on the crystal's structure and ground state.", "The gap of a halide in r²SCAN is typically 25 to 35% too narrow, by our tests."], "caution": "The crystal's structure or ground state is in some doubt; see the notes after the results.", "values": {"mean_charges_e": {"Zn": 1.61, "Ge": 2.85, "F": -0.74}, "mean_basin_volumes_Å3": {"Zn": 8.3, "Ge": 5.3, "F": 14.7}}, "structure": {"cell": {"a": 7.608}, "sites": [["Zn", "4a", 0, 0, 0], ["Ge", "4b", 0.5, 0.5, 0.5], ["F", "24e", 0.2639, 0, 0]], "relaxed_in": "r²SCAN", "starting_structure": "a calculated one from the Open Quantum Materials Database"}, "ground_state": {"method": "r²SCAN", "program": "our DFT code", "energy_above_hull_meV_per_atom": 28, "magnetic_order": "none"}, "notes_on_the_results": {"notes": ["The basins leave out 7% of the cell, where the density is under 0.001 electrons per bohr³.", "The remaining notes are on the crystal's structure and ground state.", "The crystal lies 28 meV per atom above another structure of this formula, one built by analogy with a form of ZnSnF₆, in space group R-3."]}, "run_times": {"this_property": ["Our DFT code, r²SCAN single point with Bader charges (8 atoms, 7×7×7 k-mesh): 8 s on 4 vCPUs (AMD EPYC)."]}}